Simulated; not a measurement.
{"property": "core-level binding energies and their shifts (XPS)", "surface": "bare Al(111)", "species": "PH3 (phosphine), adsorbed whole. Its P is bonded to 1 Al of the surface.", "structure_from": "r²SCAN+rVV10 in our DFT code relaxed it, after a search with a learned potential. It's the lowest structure found in which the adsorbate stays whole, and its reactions, which may lead lower, weren't searched for. In that functional it lies at -0.45 eV from the clean slab and the free adsorbate.", "series": ["Core levels after adsorption of the hydrides of Si, P, S and Cl on bare Al(111), changing the element", "Core levels after adsorption of the hydrides of group 15 on bare Al(111), changing the element", "Core levels after adsorption of PH3 on the close-packed faces of bare metals, changing the metal"], "slab": "The slab was cut from the bulk crystal, with 4 atomic layers. The lowest 2 are held at the bulk's places. Here its cell has 64 Al, P and 3 H in all, on 1.10 nm², which makes 0.91 of the added species per nm².", "definition": "A binding energy is the energy that takes one electron out of that atom's core shell, with the other electrons relaxed and the nuclei held, as in the main line of an X-ray photoelectron spectrum (XPS). It counts from the Fermi level. For a shift from a gas, the clean face's work function is added. A shift is this line less the other, so that a positive one is a higher binding energy. Its initial-state part is the change in the depth of the shell's Kohn–Sham level without a hole, and its final-state part is the rest, which is negative where the hole is better screened. Satellites, multiplets and vibrations are left out.", "method": "Plane-wave PAW DFT in VASP 6.6.1, in r²SCAN, RPBE and PBEsol, all on that one structure, with a cutoff of 450 eV, real-space projectors, Gaussian smearing of 0.15 eV, a Γ-centred 3×3 mesh, and the Coulomb kernel cut off across the vacuum. The PAW files are Al_GW, P_GW and H. Each energy is the difference of two self-consistent total energies, with and without the hole (ΔSCF). The hole is spherical and has no spin, and the rest of the core is frozen. The runs have no spin. The electron goes to the Fermi level. Our own classical correction, for a charge and its mirror image with the calculated dipole, takes out the repulsion of the hole's periodic images. Charges are Bader's, from critic2, and count the hole's own. They're only a rough guide to a shift, since a hole makes its atom's basin swell, and the border between two atoms of one element moves easily. So a species' gain of Bader electrons overstates what the hole draws from the slab, most of all where its atom is bonded to the surface. A bond here is a distance within about 0.4 Å of the sum of two covalent radii.", "scale": "The calculation gives only differences, so each functional is made to match one measured line of each element, which no shift depends on: P 2p3/2 at 137.04 eV in PH3 gas (our estimate from the 136.87 eV of Perry et al., 1974, on a later calibration); Al 2p3/2 at 72.7 eV from the Fermi level in aluminium (as given by Preobrajenski et al., 2021).", "known_errors": "Our lab check was on faces of metals, clean and with atoms or small molecules. r²SCAN missed 19 measured shifts of the substrate's own top atoms by 0.07 eV on average, or 20% of their mean size (RPBE by 0.06 eV and PBEsol by 0.06 eV), and by 0.1 at most, and had the right sign in 15 of the 15 of 0.2 eV or more. It missed 34 binding energies by 0.20 eV on average, or 0.05% (RPBE by 0.26 eV and PBEsol by 0.27 eV), and by 0.7 at most. In a change of those from one species or surface to another it missed by 0.29 eV, or 23% of the changes' mean size. That met our own marks. It had no case like this one, with such a species on this sort of substrate, so these values' errors may be larger. On the molecules by which we chose the PAW files, r²SCAN's shifts differed on average from those of all-electron PySCF, whose whole core relaxes, by 0.25 eV for P (7%; 6 molecules; 0.10 eV in the final-state part alone) and 0.15 eV for Al (6%; 6 molecules; 0.09 eV in the final-state part alone). In tests on Al, Cu or Ru, a line moved by 0.02 eV on average and 0.07 at most with the holes twice as far apart, at the same coverage (6 holes, in PBEsol); by 0.01 eV on average and 0.02 at most with a finer k-mesh (6 holes, in PBEsol); by 0.04 eV on average and 0.14 at most with a cutoff of 600 eV and exact projectors (6 holes, in r²SCAN). At the top of a tall species the holes' distance moved one by 0.11 eV. No thicker slab of a metal was tested. No shift of a surface species from a free molecule was checked against measurements, and such a one also has the error of the face's vacuum level. The lines are for this coverage, and include the field of the species in the other cells. In three PBEsol tests outside metals, a quarter of the coverage moved a line by 0.14 to 0.37 eV, or 14 to 27% of the species' change to the vacuum level. A line also depends on its structure: bonds 0.02 Å shorter moved one molecule's Hf 4f by 0.22 eV.", "substrate": {"about": "Its own lines are of a hole in a supercell of 64 atoms of the bulk crystal, at the slab's calculated lattice. The scales' crystals have lattices of their own, so even a pure metal's line can differ a little from the one that sets its scale.", "binding_energy_eV": {"Al 2p3/2": {"r²SCAN": 72.65, "RPBE": 72.64, "PBEsol": 72.64}}, "clean_face's_work_function_eV": {"r²SCAN": 4.07, "RPBE": 3.97, "PBEsol": 4.1}, "work_function_with_the_species_in_r²SCAN_eV": 3.51}, "lines": [{"line": "P 2p3/2", "atom": "P1", "which_is": "P in PH3, bonded to 3 H, and to Al of the surface", "atoms_like_it_with_itself": 1, "bond_lengths_ang": {"H": [1.41, 1.41, 1.41], "surface Al": [2.52]}, "height_over_the_clean_face's_outermost_heavy_atom_ang": 2.7, "binding_energy_eV": {"r²SCAN": 131.39, "RPBE": 131.29, "PBEsol": 131.27}, "shifts": [{"from": "free PH3's P bonded to 3 H", "eV": {"r²SCAN": -1.58, "RPBE": -1.78, "PBEsol": -1.68}, "initial-state_part_in_r²SCAN_eV": 1.65, "final-state_part_in_r²SCAN_eV": -3.23}], "in_r²SCAN": {"bader_charge_without_and_with_the_hole_e": [1.26, 0.06], "species'_gain_of_bader_electrons_with_the_hole": 0.66, "correction_for_the_hole's_images_already_included_eV": -0.02}}, {"line": "Al 2p3/2", "atom": "Al2", "which_is": "surface Al bonded to 9 Al, and to P of the species", "atoms_like_it_with_itself": 1, "bond_lengths_ang": {"Al": "2.83 to 2.93", "species P": [2.52]}, "height_over_the_clean_face's_outermost_heavy_atom_ang": 0.2, "binding_energy_eV": {"r²SCAN": 72.93, "RPBE": 72.94, "PBEsol": 72.94}, "shifts": [{"from": "the substrate's own line", "eV": {"r²SCAN": 0.28, "RPBE": 0.3, "PBEsol": 0.3}, "initial-state_part_in_r²SCAN_eV": 0.27, "final-state_part_in_r²SCAN_eV": 0.01}], "in_r²SCAN": {"bader_charge_without_and_with_the_hole_e": [0.42, -0.92], "correction_for_the_hole's_images_already_included_eV": 0.0}}], "agreement_of_the_functionals": {"shifts_whose_sign_they_agree_on": 2, "shifts_whose_sign_they_disagree_on": 0, "their_mean_span": "0.11 eV, or 12% of the shifts' mean size"}, "clean_face's_top_atoms'_binding_energies_in_r²SCAN_eV": ["Al bonded to 9 Al, 0.0 Å deep: 72.58", "Al bonded to 12 Al, 2.3 Å deep: 72.63"], "structure": {"about": "In Å, with z along the outward normal. The atoms with lines are numbered, and the rest of the species and the slab's nearest atoms follow.", "cell_ang": [[11.281, 0.0, 0.0], [-5.641, 9.77, 0.0], [0.0, 0.0, 21.0]], "atoms": ["P1 0.00 0.00 0.00", "Al2 -0.01 0.01 -2.52", "H 0.02 -1.24 0.68", "H 1.07 0.62 0.68", "H -1.07 0.61 0.70", "Al 2.82 0.00 -2.63", "Al 1.40 2.46 -2.67", "Al -2.85 0.01 -2.65", "Al -1.43 -2.44 -2.67", "Al -1.43 2.46 -2.65", "Al 1.41 -2.44 -2.63", "Al -1.41 0.81 -4.96", "Al 1.39 0.80 -4.96", "Al 0.00 -1.61 -4.96"]}, "run_times": ["the ground state of a slab in VASP, in PBEsol and then RPBE and then r²SCAN (68 atoms): 448 s on 16 vCPUs (AMD EPYC).", "a core hole of a slab in VASP, in PBEsol and then RPBE and then r²SCAN, 2 runs (68 atoms): 380 to 449 s each on 16 vCPUs (AMD EPYC)."]}